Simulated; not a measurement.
{"material": "amorphous Sb₄₃S₅₇", "nominal_atomic_percent": {"S": 57.0, "Sb": 43.0}, "how_its_cells_were_made": "A learned potential (a NEP) cooled 6 melts of about 100 atoms (starting temperature 1200 K) at 0.7 K/ps, under 0.3 GPa, and another, PET-MAD, annealed them. VASP, in r²SCAN+rVV10 without spin, then relaxed each glass's atoms and volume at 0 K. The melts were cooled under a load, which was chosen to bring six trial glasses near their measured densities. So fast a quench leaves more disorder than a real glass has, and the composition may really crystallise or unmix.", "cell": "Number 6 of 6. One cell's values scatter about the glass's.", "atoms_in_the_cell": {"S": 58, "Sb": 44}, "structure": {"method": "A learned potential's quench, last relaxed in r²SCAN+rVV10 by our DFT code.", "cubic_cell_side_angstrom": 14.171, "positions_angstrom": {"S": [[0.41, 13.77, 10.51], [10.45, 14.07, 11.46], [8.69, 9.38, 3.42], [2.94, 13.41, 13.88], [5.58, 11.21, 1.19], [0.78, 10.02, 4.59], [5.29, 1.84, 12.05], [3.47, 2.3, 1.11], [7.37, 6.98, 8.55], [9.63, 5.67, 13.27], [1.66, 7.01, 12.71], [0.47, 2.19, 5.78], [4.75, 7.12, 5.44], [3.79, 7.94, 8.76], [9.96, 4.6, 9.69], [1.7, 2.31, 11.9], [11.41, 12.39, 8.42], [4.17, 11.28, 4.1], [7.43, 0.38, 2.72], [11.96, 1.69, 8.68], [8.67, 1.84, 5.78], [9.48, 12.57, 5.01], [11.48, 7.45, 4.09], [5.33, 3.42, 5.31], [7.88, 5.6, 4.12], [10.76, 4.31, 6.07], [14.15, 6.95, 2.17], [3.7, 4.69, 10.19], [7.02, 7.82, 0.98], [6.3, 5.74, 11.87], [5.63, 12.47, 12.39], [0.87, 11.07, 8.03], [11.25, 4.48, 1.82], [6.69, 4.05, 0.68], [2.47, 13.34, 5.83], [4.69, 8.71, 12.6], [1.86, 10.44, 11.18], [6.12, 10.2, 7.3], [2.72, 1.52, 8.59], [0.25, 4.19, 0.09], [6.35, 2.54, 8.72], [12.7, 9.46, 13.15], [9.12, 1.42, 0.16], [8.21, 11.27, 10.3], [2.27, 5.16, 7.1], [2.03, 4.25, 3.43], [13.7, 7.41, 7.59], [3.3, 8.44, 2.28], [11.11, 1.2, 3.4], [12.51, 9.46, 9.8], [5.33, 13.11, 8.98], [12.82, 6.03, 11.07], [12.31, 13.53, 0.18], [0.82, 0.13, 2.8], [9.47, 11.15, 13.95], [9.58, 9.57, 7.43], [13.04, 12.76, 5.35], [12.06, 10.76, 2.29]], "Sb": [[11.13, 13.92, 6.46], [9.07, 7.08, 2.43], [2.37, 9.28, 13.28], [12.81, 2.55, 2.16], [1.44, 1.03, 0.52], [1.86, 5.63, 1.35], [10.5, 12.57, 1.59], [2.23, 10.68, 2.72], [9.06, 2.29, 2.54], [10.9, 7.0, 9.87], [5.02, 0.57, 0.06], [7.88, 3.97, 12.68], [7.43, 14.0, 5.06], [4.63, 5.9, 7.66], [1.23, 7.3, 5.92], [10.93, 9.92, 4.34], [6.53, 10.29, 13.31], [10.76, 6.75, 6.43], [1.38, 4.56, 9.4], [7.13, 13.47, 10.68], [5.99, 8.9, 9.39], [4.87, 0.91, 7.59], [11.93, 4.1, 8.33], [2.3, 1.23, 4.4], [0.44, 13.47, 7.15], [13.93, 4.12, 4.39], [7.35, 3.67, 6.78], [12.59, 10.36, 7.52], [5.43, 5.39, 3.83], [11.87, 11.15, 11.5], [8.17, 11.56, 7.84], [5.45, 6.15, 14.14], [0.66, 7.27, 10.25], [9.04, 7.7, 12.02], [3.66, 3.69, 12.44], [12.69, 5.95, 0.4], [10.56, 8.96, 0.01], [0.35, 12.07, 12.26], [9.66, 1.25, 9.56], [2.49, 9.89, 6.44], [2.76, 0.35, 10.77], [8.01, 7.94, 6.31], [5.48, 9.47, 2.93], [11.33, 1.34, 13.24]]}}, "density": {"method": "The volume that VASP's r²SCAN+rVV10 gave after the learned potential's quench.", "known_error": "It was about 4% under the measured density in 32 chalcogenide glasses and films.", "g_per_cm3": 4.21}, "thermal_conductivity": {"method": "Calculated by the harmonic theory of Allen and Feldman, in r²SCAN+rVV10 without spin, by our plane-wave PAW DFT code. That relaxed the cell's atoms again at its volume, to 0.003 eV/Å, and found its force constants by perturbation theory, at 300 eV and Γ. They were interpolated to 4×4×4 wavevectors, with the long-ranged forces of the Born charges. A mode's diffusivity sums its couplings to the others by the heat flux, and we gave that sum's delta function a Gaussian's standard deviation of 0.44 meV, which is four spacings of the lower half of the modes. The modes have Bose–Einstein statistics, and the structure is frozen at every temperature. Anharmonicity, the long free paths of sound waves, any electrons' heat and a film's interfaces are left out.", "known_error": "It usually reads low, and it failed its check on changes. For about 35 chalcogenide glasses and films at room temperature, it gave a median of about 0.75 of the measured value, and 0.6 to 1.15 for eight in ten. Most bulk selenides read about 0.7, as did Ge₂Sb₂Te₅, the best-measured film, while one laboratory's films and two Te-rich glasses mostly read high. It followed the changes among bulk Ge–Ga–Se glasses, but among like tellurides it did worse than assuming none. Other temperatures are unchecked, and many such glasses soften or crystallise below 600 K.", "at_300_k_w_per_m_k": 0.2, "along_x_y_and_z_at_300_k_w_per_m_k": [0.182, 0.203, 0.214], "by_temperature_w_per_m_k": {"100 K": 0.157, "150 K": 0.178, "200 K": 0.19, "250 K": 0.196, "300 K": 0.2, "400 K": 0.204, "500 K": 0.206, "600 K": 0.207}}, "dielectric_response": {"method": "Perturbation theory in r²SCAN+rVV10 by our DFT code, on one shifted k-point, with the ions' part from the harmonic modes at Γ. One soft mode can dominate that part in a cell.", "known_error": "These weren't checked against measurements, and defect levels in a quenched cell's gap can inflate them. In 99 chalcogenide cells the electronic constant was a median 6% above that of a method in VASP, and the static one 9%. In this cell, the program warned that the k-points may be too few for this response.", "electronic_dielectric_constant": 9.56, "static_dielectric_constant": 21.5, "mean_born_charges_e": {"S": -2.12, "Sb": 2.79}}, "run_times": ["r²SCAN+rVV10 relaxation, perturbation theory with a field and Allen–Feldman sums in our DFT code (102 atoms): 778 s on 16 vCPUs (AMD EPYC)."]}